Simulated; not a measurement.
{"formula": "RbAc2CuS4", "space_group": "Cmcm", "property": "relaxed structure and formation energy", "method": {"name": "r²SCAN+rVV10", "program": "dft", "known_error": "On compounds with a large volume per atom in our tests, it missed measured formation enthalpies by 0.06 eV per atom and volumes by 1.7% on average."}, "notes": ["A learned potential took the relaxation's first steps, and DFT finished it. No distortion of lower symmetry was looked for, except any that an order of spins or orbitals brings, so the crystal may be unstable against one.", "The values with spin–orbit coupling rest on a further run, with no atom moved. All the others leave it out.", "The hull is built from a list of measured and predicted phases of these elements, in the same method. Most of those were relaxed by a learned potential and then loosely by DFT, which in a few left the potential's cell as it was.", "In our tests the cohesive energies of 22 transition metals missed by 0.4 eV per atom on average, and a compound carries its elements' errors in proportion.", "A label such as S1 counts that element's sites, in the structure's order.", "The formation energy is relative to bcc Rb, fcc Cu, fcc Ac and orthorhombic S₈.", "Our list of phases has no other structure of this formula, so none was compared.", "Actinium has no stable isotope, so this crystal is radioactive.", "r²SCAN+rVV10 puts Cu's and Ag's filled d levels too high, so such a compound's gap is typically 0.6 to 1.1 eV too narrow, and can close."], "values": {"formation_energy_eV_per_atom": -1.926, "energy_above_hull_meV_per_atom": 27, "cohesive_energy_eV_per_atom": 5.04, "band_gap_eV": 1.44, "gap_is_direct": false, "least_direct_gap_eV": 1.48, "density_g_per_cm3": 5.38, "volume_Å3_per_atom": 28.22, "magnetic_order": "none", "formation_energy_with_spin_orbit_eV_per_atom": -1.923, "band_gap_with_spin_orbit_eV": 1.41, "least_direct_gap_with_spin_orbit_eV": 1.45, "dimensions_of_bonding": 3, "is_polar": false, "nearest_neighbours_Å": {"Cu–S": 2.34, "Ac–S": 2.87, "Rb–S": 3.41}, "neighbours": {"Rb": "8 S (2 at 3.41, 4 at 3.47 and 2 at 3.92 Å) [1 more S at 4.66 Å]", "Cu": "4 S (2 at 2.34 and 2 at 2.51 Å) and 4 Ac at 3.51 Å [CuS₄ tetrahedron, angles 108 to 117°]", "Ac": "6 S at 2.87 to 3.03 Å and 2 Cu at 3.51 Å [AcS₆ octahedron, angles 85 to 95°]", "S1": "4 Ac at 3.03 Å and 2 Rb at 3.92 Å", "S2": "2 Cu at 2.51 Å (117° apart), 2 Ac at 2.87 Å and 2 Rb at 3.41 Å", "S3": "1 Cu at 2.34 Å, 3 Ac (2 at 2.95 and 1 at 3.00 Å) and 2 Rb at 3.47 Å"}, "shortest_distances_of_other_pairs_Å": {"Rb–Cu": 3.97}, "lowest_mixture_of_other_formulas": [{"formula": "AcCuS2", "space_group": "Pnma", "share_of_atoms": 0.5, "formation_energy_eV_per_atom": -1.721, "structure_is_from": "our own calculations"}, {"formula": "RbAcS2", "space_group": "R-3m", "share_of_atoms": 0.5, "formation_energy_eV_per_atom": -2.184, "structure_is_by_analogy": true}], "energy_above_that_mixture_meV_per_atom": 27}, "structure": {"cell": {"a": 4.263, "b": 14.64, "c": 14.466}, "sites": [["Rb", "4c", 0, 0.1035, 0.25], ["Cu", "4c", 0, 0.8321, 0.25], ["Ac", "8f", 0, 0.3653, 0.0603], ["S", "4a", 0, 0, 0], ["S", "4c", 0, 0.422, 0.25], ["S", "8f", 0, 0.2614, 0.6186]], "relaxed_in": "r²SCAN+rVV10", "before_relaxation": {"source": "a calculated one from the Alexandria database", "space_group": "Cmcm", "cell": {"a": 4.293, "b": 14.793, "c": 14.57}, "sites": [["Rb", "4c", 0, 0.1039, 0.25], ["Cu", "4c", 0, 0.8317, 0.25], ["Ac", "8f", 0, 0.3656, 0.0605], ["S", "4a", 0, 0, 0], ["S", "4c", 0, 0.4205, 0.25], ["S", "8f", 0, 0.2596, 0.6165]]}}, "notes_on_the_results": {"notes": ["Through its 4 S, Cu shares edges with 4 Ac, and corners with 2 Cu (Cu–S–Cu 117°) and 2 Ac. Through its 6 S, Ac shares edges with 2 Cu and 5 Ac, and corners with 1 Cu and 3 Ac (Ac–S–Ac 146 to 180°). That count leaves out Rb.", "The relaxed crystal is itself among the listed phases, one built by analogy with a form of RbSm₂CuS₄.", "No moments survive from a start with parallel spins.", "The band gap is indirect, from Γ to the zone-boundary point k = (0, 1, 0). The least direct gap lies at the zone-boundary point k = (0, 1, 0). Here k is in the reciprocal axes of the conventional cell."]}, "run_times": {"relaxation_and_ground_state": ["The learned potential PET-MAD, first guess at the structure, which DFT may not use (16 atoms): 12 s on 4 vCPUs (Intel Xeon).", "r²SCAN+rVV10 single point, 2 runs (16 atoms): 69 s (12 k-points) and 3.0 min (24 k-points, spin-polarised) on 4 vCPUs (Intel Xeon).", "r²SCAN+rVV10 single point (16 atoms, 96 k-points): 29 s on 16 vCPUs (Intel Xeon).", "r²SCAN+rVV10 relaxation (16 atoms, 24 k-points, 9 steps): 2.2 min on 16 vCPUs (Intel Xeon).", "r²SCAN+rVV10 single point with band energies (16 atoms, 24 k-points, bands at 60 k-points): 80 s on 16 vCPUs (Intel Xeon).", "r²SCAN+rVV10 single point with band energies (16 atoms, 24 k-points, bands at 10 k-points): 1.7 min on 4 vCPUs (Intel Xeon).", "r²SCAN+rVV10+SOC single point with band energies (16 atoms, 12 k-points, bands at 10 k-points): 2.3 min on 16 vCPUs (Intel Xeon).", "Together these used 2.1 vCPU-hours."]}}